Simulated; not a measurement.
{"formula": "Dy2ZnS4", "space_group": "Pnma", "property": "self-trapping of a carrier as a small polaron", "of": {"carrier": "electron"}, "method": {"name": "r²SCAN supercell at one k-point, searched from several distortions in PBEsol, with the carrier's self-interaction avoided by taking its energy from an orbital of the distorted, neutral cell and its forces from a run with a twentieth of it", "program": "VASP 6.6.1, with our DFT code for the permittivities", "known_error": "In 34 cases in oxides and halides, of which only three were free holes, it agreed with measurement on whether a carrier traps itself."}, "notes": ["A starting distortion around a single atom was calculated for Dy, and for no other element. The 4f shell of Dy is frozen, so the electron can't go into it here. If it does in the real crystal, it is trapped more deeply.", "Only a few of the crystal's bonds and sites were distorted, so a trap elsewhere isn't ruled out.", "The remaining notes are on the crystal's structure and ground state.", "Dy is calculated as trivalent, with its 4f electrons held in the core, so their moment and levels are left out. Its PAW file is pslibrary's, regenerated with an added f projector that was set by agreement with VASP.", "The gap in r²SCAN is usually too narrow, but the 4f levels that are left out, above all Pr's and Tb's, can really lie inside a wide gap, and make the real one narrower still."], "caution": "The crystal's structure or ground state is in some doubt; see the notes after the results.", "structure": {"cell": {"a": 13.49, "b": 7.879, "c": 6.301}, "sites": [["Dy", "4a", 0, 0, 0], ["Dy", "4c", 0.2336, 0.25, 0.4939], ["Zn", "4c", 0.4081, 0.25, 0.911], ["S", "4c", 0.069, 0.25, 0.7419], ["S", "4c", 0.4098, 0.25, 0.2731], ["S", "8d", 0.1681, 0.5154, 0.2454]], "relaxed_in": "r²SCAN", "starting_structure": "a calculated one from the Materials Project"}, "values": {"trapping_energy_eV": 0.0}, "ground_state": {"method": "r²SCAN", "program": "our DFT code", "energy_above_hull_meV_per_atom": 19, "magnetic_order_without_4f_moments": "none"}, "notes_on_the_results": {"notes": ["The supercell has 56 atoms, and its images lie 10.1 Å apart. In that cell, at one mean-value k-point, away from Γ, VASP relaxed three starting distortions with PBEsol, and then with r²SCAN the lowest that stayed localised and the likeliest that didn't. In r²SCAN, at that k-point, the undistorted cell's lowest empty orbital is 79% on Dy, 12% on Zn and 9% on S, counting only what lies within spheres about the atoms, which would miss much of it if it is s-like.", "No self-trapped electron was found. PBEsol kept the electron on and around one Dy (one with 6 S neighbours), but in r²SCAN it spread too far to count as localised. So the trapping energy is given as 0. A large polaron, wider than the cell, isn't ruled out.", "The remaining notes are on the crystal's structure and ground state.", "Learned potentials relaxed some other structures of this formula and put them higher, and DFT didn't calculate them, so one may still be lower."]}, "run_times": {"this_property": ["Our DFT code, r²SCAN single point (28 atoms, 18 k-points): 33 s on 4 vCPUs (Intel Xeon).", "Our DFT code, r²SCAN DFPT Γ-point phonons, permittivity and Born charges with their ground state (28 atoms, 24 k-points, 192-point k-mesh for the field's response in a reduced basis): 13 min on 16 vCPUs (AMD EPYC).", "pydefect, finite-size charge corrections, 4 runs: 3 to 4 s each on 4 vCPUs (AMD EPYC), summing to 13 s."]}}